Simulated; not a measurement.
{"formula": "Pd3Au12Zn", "space_group": "P4/mmm", "property": "electric field gradients and quadrupole couplings", "method": {"name": "r²SCAN", "program": "dft", "known_error": "These runs use's own PAW data, which differ from the ground state's."}, "notes": ["The gradients are for atoms at rest. Vzz is the tensor's principal value of largest size. A coupling is the size of eQVzz/h, for the isotope's tabulated quadrupole moment Q (Stone, IAEA, INDC(NDS)-0833, 2021). A site's number counts its element's sites in the structure's order.", "Spin–orbit coupling is left out, which can move the gradients at and beside Au. In our tests it moved some heavy elements' by next to nothing, and Bi's in Bi₂Se₃ by over half."], "caution": "Some of these results are doubtful; see the notes after them.", "values": {"sites": {"Pd1": {"Vzz_1e21_V_per_m2": null}, "Pd2": {"Vzz_1e21_V_per_m2": null}, "Au1": {"Vzz_1e21_V_per_m2": 2.94, "asymmetry": 0.0, "Vzz_axis": "along c", "isotope": "197Au", "quadrupole_coupling_size_MHz": 38.9, "highest_NQR_line_MHz": 19.5}, "Au2": {"Vzz_1e21_V_per_m2": -8.46, "asymmetry": 0.0, "Vzz_axis": "along c", "isotope": "197Au", "quadrupole_coupling_size_MHz": 112, "highest_NQR_line_MHz": 56.0}, "Au3": {"Vzz_1e21_V_per_m2": 3.84, "asymmetry": 0.0, "Vzz_axis": "along c", "isotope": "197Au", "quadrupole_coupling_size_MHz": 50.8, "highest_NQR_line_MHz": 25.4}, "Au4": {"Vzz_1e21_V_per_m2": 2.99, "asymmetry": 0.02, "Vzz_axis": "at right angles to c", "isotope": "197Au", "quadrupole_coupling_size_MHz": 39.5, "highest_NQR_line_MHz": 19.8}, "Au5": {"Vzz_1e21_V_per_m2": -3.09, "asymmetry": 0.06, "Vzz_axis": "at right angles to c", "isotope": "197Au", "quadrupole_coupling_size_MHz": 40.9, "highest_NQR_line_MHz": 20.4}, "Zn": {"Vzz_1e21_V_per_m2": -0.66, "asymmetry": 0.0, "isotope": "67Zn", "quadrupole_coupling_size_MHz": 1.94, "highest_NQR_line_MHz": 0.581}}}, "structure": {"cell": {"a": 4.086, "c": 16.071}, "sites": [["Pd", "1a", 0, 0, 0], ["Pd", "2g", 0, 0, 0.2512], ["Au", "1c", 0.5, 0.5, 0], ["Au", "1d", 0.5, 0.5, 0.5], ["Au", "2h", 0.5, 0.5, 0.2508], ["Au", "4i", 0, 0.5, 0.1255], ["Au", "4i", 0, 0.5, 0.377], ["Zn", "1b", 0, 0, 0.5]], "relaxed_in": "r²SCAN", "starting_structure": "a calculated one from the Alexandria database"}, "ground_state": {"method": "r²SCAN", "program": "dft", "energy_above_hull_meV_per_atom": 27, "magnetic_order": "none"}, "notes_on_the_results": {"notes": ["In 10²¹ V/m², Vzz comes out as −0.35 (asymmetry 0.00) at Pd1 and +0.05 (asymmetry 0.00) at Pd2. That isn't given as a value, since it changes much with the k-points.", "At Au1, a coarser mesh of k-points changes the gradient by 7%.", "At Au2, a coarser mesh of k-points changes the gradient by 12%.", "By Löwdin's projections in the DFT code, Au2's d orbitals hold 9.78 electrons, and dxy + dx²−y² − (dxz + dyz)/2 − dz² is +0.01, with z along the axis of Vzz; Au3's d orbitals hold 9.76 electrons, and dxy + dx²−y² − (dxz + dyz)/2 − dz² is +0.01, with z along the axis of Vzz; Au5's d orbitals hold 9.77 electrons, and dxy + dx²−y² − (dxz + dyz)/2 − dz² is +0.01, with z along the axis of Vzz. These counts move charge from anions to cations, so they compare only between sites with like neighbours, and to about 0.03 electron. A positive imbalance makes Vzz more positive, but uneven p orbitals, which aren't counted, often outweigh it.", "The gradient at Au1, Au2, Au3, Au4 and Au5 is less sure than the known error says. Those of linear gold(I) were 11 to 38% too small, and those of square-planar gold(III) up to 1.9 mm/s off, most of all where the measured one is near zero.", "At Zn, a coarser mesh of k-points may change the gradient by up to a quarter, or by 0.04 × 10²¹ V/m² where it is small."]}, "run_times": {"this_property": ["r²SCAN single point with electric field gradients (16 atoms, 676 k-points): 52 s on 4 vCPUs (Intel Xeon).", "r²SCAN single point with electric field gradients on a coarser k-mesh as a check (16 atoms, 324 k-points): 1.8 min on 4 vCPUs (Intel Xeon).", "r²SCAN single point (16 atoms, 768 k-points): 21 s on 16 vCPUs (AMD EPYC).", "Together these used 16 vCPU-minutes."]}}